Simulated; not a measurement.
{"formula": "CaY4Se5", "space_group": "R-3m", "property": "electric field gradients and quadrupole couplings", "method": {"name": "r²SCAN", "program": "dft", "known_error": "In our tests on 74 crystals, 83 quadrupole couplings of various elements lay typically 10% from the measured ones, and within 25% four times in five, though small ones can be far off."}, "notes": ["The gradients are for atoms at rest. Vzz is the tensor's principal value of largest size. A coupling is the size of eQVzz/h, for the isotope's tabulated quadrupole moment Q (Stone, IAEA, INDC(NDS)-0833, 2021). A site's number counts its element's sites in the structure's order."], "caution": "Some of these results are doubtful; see the notes after them.", "values": {"sites": {"Ca": {"Vzz_1e21_V_per_m2": -0.1, "asymmetry": 0.0, "Vzz_axis": "along c", "isotope": "43Ca", "quadrupole_coupling_size_MHz": 0.102, "highest_NQR_line_MHz": 0.022}, "Y1": {"Vzz_1e21_V_per_m2": 0.28, "asymmetry": 0.0}, "Y2": {"Vzz_1e21_V_per_m2": -0.03}, "Se1": {"Vzz_1e21_V_per_m2": -0.6, "asymmetry": 0.0}, "Se2": {"Vzz_1e21_V_per_m2": -0.44, "asymmetry": 0.0}, "Se3": {"Vzz_1e21_V_per_m2": 0.38, "asymmetry": 0.0}}}, "structure": {"cell": {"a": 4.102, "c": 49.981}, "sites": [["Ca", "3a", 0, 0, 0], ["Y", "6c", 0, 0, 0.201], ["Y", "6c", 0, 0, 0.4028], ["Se", "3b", 0, 0, 0.5], ["Se", "6c", 0, 0, 0.1008], ["Se", "6c", 0, 0, 0.2988]], "relaxed_in": "r²SCAN", "starting_structure": "a guess, made by putting other elements into another crystal's structure, and relaxing or resizing it with learned potentials"}, "ground_state": {"method": "r²SCAN", "program": "dft", "energy_above_hull_meV_per_atom": 1, "magnetic_order": "none"}, "notes_on_the_results": {"notes": ["At Y1, Y2, Se1, Se2 and Se3, a coarser mesh of k-points may change the gradient by up to a quarter, or by 0.04 × 10²¹ V/m² where it is small.", "At Y2 the asymmetry comes out as 0.00. Only Vzz is given as a value, and it shows only that the gradient is near zero, since in a metal so small a one may be mostly the k-mesh's noise."]}, "run_times": {"this_property": ["r²SCAN single point with electric field gradients, 2 runs (10 atoms): 12 s (1,024 k-points) and 18 s (1,600 k-points) on 16 vCPUs (AMD EPYC)."]}}